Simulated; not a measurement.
{"step": "Ru(Me-amd)(CO)2* → Ru(Me-amd)(CO)* + CO*", "abbreviations": {"Me-amd": "N,N'-dimethylacetamidinate, C4H9N2"}, "face": "CsCl-type RuSi(110)", "about": "Part of a network of reactions for the thermal atomic layer deposition of RuSi on itself. The slab was cut from the crystal at rev-vdW-DF2's lattice (a = 2.931 Å), and is 6.3 Å thick, with its lowest 50% of atoms held and Ru and Si outermost. In rev-vdW-DF2 it had the lowest surface energy of 8 endings of 5 low-index faces that aren't polar, each in its smallest cell, at chemical potentials midway between those of the film's equilibria with its two neighbouring solids. In rev-vdW-DF2's tests of this slab with Cl, CO and an adatom, a finer k-mesh than the energies' moved an energy of adsorption by up to 0.03 eV (1.5%), a wider cell (where the site was the same) by 0.02 eV (1.1%), and more held layers by 0.04 eV (2.2%), where the percentages are of those energies' mean size. The film is taken to be this form of the crystal, though it may grow in another, or be amorphous.", "method": "Plane-wave PAW DFT in our DFT code. rev-vdW-DF2 made the structures and vibrations, from starts that learned potentials proposed, and r²SCAN+rVV10, optB88-vdW and RPBE are single points on those structures. optB88-vdW is close kin to rev-vdW-DF2, so their agreement shows little, and RPBE has no dispersion, so it binds large fragments too weakly. A star marks what is adsorbed. Each fragment is alone in its cell on a clean face, where a film that grows is crowded and rough. Energies are electronic, with no zero-point energy unless they say so. The slab is Ru56Si56, with its lowest 56 atoms held, in a cell of 1.70 nm² by 25 Å, with a dipole correction. Its k-mesh is 2×2 shifted for structures and 3×3 for energies, which are extrapolated from a Gaussian smearing of 0.2 eV. Each energy had a search for lower electronic states. rev-vdW-DF2's also tested for a magnet, and the other methods have spin only where it found one. Wavenumbers are with the slab held still, so by the reduced mass the stretch of a bond to one of its atoms is too low, by up to about half where that atom is much the lighter. Reactants and products are each at their lowest found, and apart, from runs that aren't among those timed here. Atoms count as bonded within 1.22 times the sum of their covalent radii plus 0.1 Å, and hollows of different stacking aren't told apart.", "search": "The learned potential PET-MAD began 18 scans and 40 guesses with the bonds half made, and refined the lowest, which it also tried at 24 other places. Another learned potential climbed from 32 copies of the lowest tops. DFT tried 3 of the lowest paths, and a lower one may exist. Moves between sites and conformers are taken to be faster than the step. One calculator jumped between all these structures, which is the likely cause of any warning on its trajectory's energy.", "known_errors": ["Against 15 barriers of small molecules on Ru, Rh, Ir and NiAl, derived from measurements (three are those of functionals that match molecular beams, one of them RPBE), the mean absolute error was 0.41 eV (46% of the mean size) in rev-vdW-DF2, 0.50 (55%) in r²SCAN+rVV10, 0.35 (39%) in optB88-vdW and 0.16 (18%) in RPBE. On average rev-vdW-DF2 put the 7 from the gas 0.56 eV (77%) too low, the 5 splittings on the surface 0.29 eV (31%) too low and the 3 recombinations 0.28 eV (22%) too high. In rev-vdW-DF2, 29 differences between them of over 0.2 eV (0.87 on average) were 58% off, and 86% had the right sign. So rev-vdW-DF2 missed our pass mark (0.2 eV and 25%, with differences under 50% off and 85% right in sign). RPBE met it. Trends between faces are barely tested. No measured case had a halogen, a precursor or a large ligand, or was on Mo or a silicide.", "In all 26 whole reactions that were checked against tabulated enthalpies (of metal halides, carbonyls and RuO₄), all four methods put the way from the gaseous precursor to the film too far uphill, by a mean 1.6 to 1.9 eV a molecule (47% to 57% of the mean size). Their spread doesn't show this error, and how it's shared among the steps is unknown.", "A random 162 steps were searched again on PET-MAD alone, about three times as hard and from another seed. In rev-vdW-DF2 its top was over 0.1 eV lower (about 14% of a typical barrier) in 24, and that much higher in 11. Only 10 of the lower ones were converged saddles that lead to the products, and those were at most 0.5 eV lower.", "As a test of the program alone, VASP made r²SCAN+rVV10 single points on the same structures for 1099 steps of smaller fragments without spin. Its barriers differed from our DFT code's by a mean 0.004 eV (0.6% of their mean size), and by at most 0.03."], "outcome": "The top is a saddle that was converged on DFT's forces, with a negative curvature along its mode. DFT relaxations from its two sides gave the structures before and after it. Those could stop at 0.05 eV/Å, so either may be a shelf and no true minimum.", "top_above_the_reactants_eV": {"r²SCAN+rVV10": 0.93, "optB88-vdW": 0.78, "RPBE": 0.53}, "reaction_energy_eV": {"rev-vdW-DF2": -0.07, "r²SCAN+rVV10": -0.14, "optB88-vdW": -0.08, "RPBE": -0.18, "range": "0.11 eV, 94% of their mean size (0.07 eV without RPBE)", "signs": "agree"}, "rates": {"about": "By transition-state theory, at kT/h over the highest in free energy of the top and the two sides, with no tunnelling, diffusion or count of equivalent paths. Where two fragments meet, a constant is per site, and is to be multiplied by both coverages. The adsorbate's atoms vibrate harmonically on a rigid slab, with imaginary modes and those under 50 cm⁻¹ raised to that, which understates the entropy of what is loosely bound.", "°C": [200, 300, 400], "forward": {"rev-vdW-DF2_zero_point_change_to_the_top_eV": -0.1, "rev-vdW-DF2_prefactor_over_the_top_at_300_°C_per_s": "1.5e+14", "log10_rate_constant_per_s": {"rev-vdW-DF2": [6.4, 7.8, 8.8], "r²SCAN+rVV10": [5.2, 6.9, 8.0], "optB88-vdW": [6.9, 8.2, 9.2], "RPBE": [9.5, 10.4, 11.1], "range": [4.3, 3.5, 3.1], "range_without_RPBE": [1.7, 1.3, 1.2]}}, "backward": {"rev-vdW-DF2_zero_point_change_to_the_top_eV": -0.08, "rev-vdW-DF2_prefactor_over_the_top_at_300_°C_per_s": "1.7e+13", "log10_rate_constant_per_s": {"rev-vdW-DF2": [4.5, 6.1, 7.2], "r²SCAN+rVV10": [2.7, 4.6, 5.9], "optB88-vdW": [4.9, 6.4, 7.5], "RPBE": [6.5, 7.7, 8.6], "range": [3.8, 3.1, 2.7], "range_without_RPBE": [2.2, 1.8, 1.6]}}}, "in_rev-vdW-DF2": {"apart": {"Ru(Me-amd)(CO)2*": "Ru to 2 Ru and 2 Si; N to 1 Ru (×2); C to 1 Ru", "Ru(Me-amd)(CO)*": "Ru to 2 Ru and 2 Si; N to 1 Ru (×2)", "CO*": "C to 1 Ru"}, "along_the_path": {"before": {"eV_against_the_top_on_the_structures_mesh": -0.41, "parting_Ru1–C17_Å": 1.99, "bonded": "Ru to 2 Ru and 1 Si; C to 1 Ru (×2)"}, "top": {"eV_against_the_top_on_the_structures_mesh": 0.0, "parting_Ru1–C17_Å": 2.5, "bonded": "Ru to 2 Ru and 2 Si; C to 1 Ru (×2)"}, "after": {"eV_against_the_top_on_the_structures_mesh": -0.29, "parting_Ru1–C17_Å": 3.7, "bonded": "Ru to 2 Ru and 2 Si; C to 1 Ru (×2)"}}, "at_the_top": {"bonds_to_the_slab_Å": {"Ru1–Si(s)": [2.3, 2.9], "Ru1–Ru(s)": [2.76, 3.12], "C17–Ru(s)": [1.93], "C19–Ru(s)": [2.06]}, "own_bonds_Å": {"Ru1–N6": 2.06, "C2–N6": 1.44, "Ru1–C7": 2.53, "N6–C7": 1.34, "C7–C8": 1.49, "Ru1–N12": 2.08, "C7–N12": 1.34, "N12–C13": 1.43, "Ru1–C17": 2.5, "C17–O18": 1.17, "Ru1–C19": 1.99, "C19–O20": 1.18}, "bader_charge_e": -0.57, "bader_charges_e": {"Ru1": 0.34, "C2": 0.36, "N6": -1.11, "C7": 1.02, "C8": 0.01, "N12": -1.12, "C13": 0.37, "C17": 0.81, "O18": -1.1, "C19": 0.73, "O20": -1.09}, "work_function_eV": {"clean": 5.13, "with_it": 4.68}, "d_band_centre_of_the_bonded_atoms_when_clean_eV": -1.32, "largest_move_of_a_slab_atom_Å": 0.28, "wavenumbers_cm-1": "100i 38 47 59 63 71 82 94 105 132 157 166 184 198 211 233 248 260 277 330 362 395 398 428 446 464 520 553 569 784 912 1001 1046 1065 1069 1113 1134 1209 1344 1356 1375 1384 1407 1409 1417 1426 1439 1491 1509 1782 1887 2609 2788 2939 2946 2950 3005 3006 3012 3053", "structure_Å": "Ru1 0.00 0.00 1.90; C2 2.84 0.48 3.39; H3 2.74 1.57 3.27; H4 3.26 0.28 4.39; H5 3.57 0.12 2.63; N6 1.56 -0.14 3.23; C7 1.24 -1.39 3.61; C8 2.15 -2.32 4.34; H9 2.83 -2.81 3.62; H10 1.58 -3.11 4.86; H11 2.76 -1.78 5.07; N12 0.00 -1.65 3.17; C13 -0.61 -2.94 3.14; H14 -1.71 -2.84 3.15; H15 -0.30 -3.58 3.97; H16 -0.36 -3.48 2.18; C17 -2.50 0.04 2.04; O18 -2.85 0.04 3.15; C19 -0.26 1.97 1.99; O20 -0.32 2.70 2.92; Si(s) -0.20 -0.98 -0.17; Si(s) 2.03 0.85 0.02; Ru(s) -0.30 1.92 -0.06; Ru(s) -2.56 0.02 0.11"}}, "notes": ["Whatever has over nine atoms other than H is in a wider cell than the rest. Each energy is taken against its own cell's clean slab."], "run_times": ["a search for a fragment's poses with the learned potential PET-MAD (132 atoms): 920 s on 16 vCPUs (AMD EPYC).", "a search for a step's saddles with the learned potential PET-MAD (132 atoms): 1,008 s on 16 vCPUs (Intel Xeon).", "rev-vdW-DF2 search for a saddle and its ends in our DFT code, with the learned potential PET-MAD choosing the steps, 2 runs (132 atoms): 2,910 to 6,522 s each on 16 vCPUs (Intel Xeon).", "rev-vdW-DF2 relaxation of a slab in our DFT code (112 atoms): 51 s on 16 vCPUs (AMD EPYC).", "rev-vdW-DF2 single point on a slab in our DFT code, with a search for lower electronic states, 3 runs (112 to 132 atoms): 32 to 622 s each on 16 vCPUs (AMD EPYC, Intel Xeon).", "r²SCAN+rVV10 single point on a slab in our DFT code, with a search for lower electronic states, 2 runs (112 to 132 atoms): 223 to 232 s each on 16 vCPUs (AMD EPYC).", "optB88-vdW single point on a slab in our DFT code, with a search for lower electronic states, 2 runs (112 to 132 atoms): 64 to 147 s each on 16 vCPUs (AMD EPYC, Intel Xeon).", "RPBE single point on a slab in our DFT code, with a search for lower electronic states, 2 runs (112 to 132 atoms): 51 to 103 s each on 16 vCPUs (AMD EPYC, Intel Xeon).", "searches for saddles and their ends with a learned potential, and not DFT (132 atoms): 60 s on one shared H100.", "rev-vdW-DF2 force constants of an adsorbate by finite differences in our DFT code, 4 runs (132 atoms): 827 to 2,751 s each on 16 vCPUs (AMD EPYC, Intel Xeon)."]}